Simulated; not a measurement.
{"formula": "NaSbS2", "space_group": "C2/c", "property": "point defect", "of": {"defect": "Na vacancy"}, "method": {"name": "HSE06 supercell at one k-point, with the atoms held where r²SCAN left them after a search in PBEsol, and corrected for its size", "program": "VASP 6.6.1, with our DFT code for the band gap and the permittivities, and pydefect 0.10.1 for the correction", "known_error": "This sort of defect wasn't checked systematically, but donors' levels deeper than 0.1 eV were 0.3 eV from measured ones on average, and anion vacancies' 0.5 eV."}, "notes": ["Charges from +1 to −1 were calculated, in a supercell of 48 atoms whose images lie 10.8 Å apart. There, at one mean-value k-point, away from Γ, VASP relaxed eight defect structures with PBEsol, and then, with r²SCAN, the best at each charge that the defect held. A relaxation stops, often at its first step in the second functional, once it is predicted to gain under 4 meV more in the first or 8 meV in the second, and that gain is counted. One that runs out of steps may have up to 50 meV left. The size correction (after Kumagai and Oba) uses a static permittivity of 9 to 54 by axis.", "A shallow level's depth isn't the hybrid's own, since the model takes its mass and permittivity from the study in r²SCAN.", "The remaining notes are on the crystal's structure and ground state.", "The gap in r²SCAN is typically 20 to 30% too narrow, by our tests."], "caution": "Some of these results are doubtful; see the notes after them.", "structure": {"cell": {"a": 8.285, "b": 8.328, "c": 6.863, "beta": 124.58}, "sites": [["Na", "4e", 0, 0.1343, 0.25], ["Sb", "4e", 0, 0.6015, 0.25], ["S", "8f", 0.2213, 0.4114, 0.2407]], "relaxed_in": "r²SCAN", "starting_structure": "a measured one from the Crystallography Open Database"}, "values": {"host_band_gap_eV": 1.57, "stable_charges": [0, -1], "transition_levels": [{"charges": "0/-1", "above_valence_band_eV": 0.02, "below_conduction_band_eV": 1.56, "kind": "shallow acceptor"}]}, "ground_state": {"method": "r²SCAN", "program": "our DFT code", "energy_above_hull_meV_per_atom": 0, "magnetic_order": "none"}, "notes_on_the_results": {"notes": ["VASP then ran HSE06 on two of the defect's structures and on the perfect cell, with the atoms held. Those are the states that were stable in r²SCAN or might become so, and the hybrid hasn't tested any other charge. The valence-band top is the perfect cell's highest level, moved by r²SCAN's step from its k-point to the true top, and the gap of 1.6 eV is HSE06's by our DFT code. These values leave out spin–orbit coupling, which narrows the ground state's gap by 0.05 eV.", "As the Fermi level rises through the gap, the defect's charge goes from 0 to −1. (0/−1) is shallow: no deeper state of its hole was found, and a hydrogen-like model with a calculated band mass of 0.39 free-electron masses binds it by roughly 0.019 eV. No positive state was found to be stable in the gap.", "Counting from the valence-band top, the study from r²SCAN's energies, in the same gap, has (0/−1) shallow, about 0.019 eV from the valence-band top by a hydrogen-like model.", "At a charge of −1, its 6 nearest S (at first 2.92 to 2.97 Å away) move about 0.1 Å outwards.", "In HSE06 some of the charge is in a band at a charge of 0, so that state is left out.", "These further numbers aren't settled. A state at a charge of 0 isn't counted, since some of the charge is in a band. If it is counted, then by HSE06's own states, at 0 and −1, (0/−1) lies 0.01 eV inside the valence band. The energy of so spread a hole depends on the cell. At its one k-point, the perfect crystal's highest filled level lies 0.27 eV below the valence-band top, and the hole gains up to 0.11 eV by exchange with itself.", "The remaining notes are on the crystal's structure and ground state.", "The crystal's relaxation began in space group P-1 with 8 atoms in the primitive cell, and ended within 0.03 Å of the higher symmetry of space group C2/c."]}, "run_times": {"this_property": ["Our DFT code, r²SCAN single point, 2 runs (8 atoms): 5 s (4×4×4 k-mesh) and 21 s (240 k-points) on 4 vCPUs (Intel Xeon 6975P-C).", "Our DFT code, r²SCAN single point with band energies, 2 runs (8 atoms): 7 s (100 k-points, bands at 4 k-points) and 15 s (4×4×4 k-mesh, bands at 198 k-points) on 4 vCPUs (Intel Xeon 6975P-C).", "Our DFT code, HSE06 single point with band energies (8 atoms, 100 k-points, bands at 2 k-points): 1.7 min on 16 vCPUs (AMD EPYC).", "Our DFT code, r²SCAN DFPT Γ-point phonons, permittivity and Born charges with their ground state (8 atoms, 150 k-points, 448-point k-mesh for the density and further k-points of its own for the field's response): 2.0 min on 16 vCPUs (AMD EPYC).", "pydefect, finite-size charge corrections, 8 runs: 2 to 3 s each on 4 vCPUs (AMD EPYC), summing to 19 s.", "Its runs, timed or not, include those on the perfect crystal, and the semilocal search for the defect's structures."]}}